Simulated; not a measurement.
{"formula": "AlSnSe", "space_group": "R-3m", "property": "one free layer's structure and bands, and the energy to peel it off the crystal", "method": {"name": "r²SCAN+rVV10", "program": "dft", "known_error": "In our tests its exfoliation energies lay within the wide scatter of measurements for three crystals and 35% under the one measurement for a fourth, and of gapless layers only graphene has been compared, whose work function it put 0.3 eV too low."}, "notes": ["The layer's values leave out spin–orbit coupling.", "The shortest contact between the crystal's layers is Se–Se.", "The layer was relaxed with about 14 Å of vacuum between its images, keeping its symmetry, and wasn't tested for distortions or unstable vibrations. Its cell is converged to about 0.3% by its stress, with any steps made between relaxations in fixed cells.", "The space group and the ground state are the bulk crystal's, as are the sizes of the errors in the later notes, though their warnings about the method hold for the layer too."], "caution": "Some of these results are doubtful; see the notes after them.", "structure": {"free_layer": {"layer_group_in_its_standard_setting": "p-3m1", "cell": {"a": 4.075, "b": 4.075, "gamma": 120.0}, "columns": ["element", "x", "y", "height_Å"], "atoms": [["Al", 0.3333, 0.6667, -3.286], ["Al", 0.6667, 0.3333, 3.286], ["Sn", 0.3333, 0.6667, -0.659], ["Sn", 0.6667, 0.3333, 0.659], ["Se", 0.0, 0.0, -4.242], ["Se", 0.0, 0.0, 4.242]], "relaxed_in": "r²SCAN+rVV10"}, "bulk_crystal": {"cell": {"a": 4.075, "c": 35.16}, "sites": [["Al", "6c", 0, 0, 0.2602], ["Sn", "6c", 0, 0, 0.1855], ["Se", "6c", 0, 0, 0.3795]], "relaxed_in": "r²SCAN+rVV10", "starting_structure": "a guess, made by putting other elements into a structure that a learned potential had relaxed, and scaling its cell"}}, "values": {"exfoliation_energy_meV_per_Å2": 14.8, "exfoliation_energy_meV_per_atom": 35, "layer_band_gap_eV": 0.0, "layer_states_at_fermi_level_per_eV_per_atom": 0.17, "layer_band_overlap_eV": 0.2, "layer_work_function_eV": 3.72, "layer_magnetic_order": "none", "layer_thickness_between_outermost_nuclei_Å": 8.48, "layer_strain_when_freed_percent": 0.0, "layer_spacing_in_the_crystal_Å": 11.72, "shortest_contact_between_layers_Å": 4.01}, "ground_state": {"method": "r²SCAN+rVV10", "program": "dft", "energy_above_hull_meV_per_atom": 169, "magnetic_order": "none"}, "notes_on_the_results": {"notes": ["The layer's bands overlap only slightly, and the method makes gaps too narrow, so the real layer may have one.", "The remaining notes are on the crystal's structure and ground state.", "The crystal's relaxation moved far from the starting structure."]}, "run_times": {"this_property": ["r²SCAN+rVV10 single point, 4 runs (6 atoms, 1,176 k-points): 13 to 24 s each on 16 vCPUs (AMD EPYC), summing to 71 s.", "r²SCAN+rVV10 single point, 2 runs (6 atoms, 196 k-points, cell with vacuum): 16 to 17 s each on 4 vCPUs (AMD EPYC).", "r²SCAN+rVV10 relaxation in a fixed cell, 2 runs (6 atoms, 196 k-points, cell with vacuum): 8 s (4 steps) and 9 s (5 steps) on 16 vCPUs (AMD EPYC).", "r²SCAN+rVV10 single point with band energies, 4 runs (6 atoms, 196 k-points, cell with vacuum): from 12 s (bands at 104 k-points) to 18 s (bands at 331 k-points) on 16 vCPUs (AMD EPYC), summing to 56 s.", "Together these used 41 vCPU-minutes."]}}